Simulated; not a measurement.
{"formula": "BaFeSi4O10", "space_group": "P4/ncc", "property": "the elastic constants, and the bulk, shear and Young's moduli", "method": {"name": "small strains, starting from the crystal as relaxed in MS2", "program": "VASP 6.6.1", "run_in": "MS2", "as_run": ["VASP strained the relaxed crystal, in MS2."], "by_quantity": ["bulk modulus: MS2, Hill's mean"], "in_general": "The cell is strained slightly along each independent direction, its atoms are relaxed, and the elastic constants are read from the stresses, in the ground state's own method and magnetic order. The moduli are Hill's means for a dense polycrystal at 0 K. They say how a perfect crystal gives at first, and nothing of when it yields or breaks. Our DFT code, VASP or ABINIT gives the forces and stresses, and our own scripts fit the constants to them. Outside our DFT code they also relax the atoms, and they correct VASP's stress for its cutoff."}, "notes": ["VASP strained the relaxed crystal, in MS2."], "structure": {"origin_choice": 2, "cell": {"a": 7.519, "c": 16.284}, "sites": [["Ba", "4b", 0.75, 0.25, 0], ["Fe", "4c", 0.25, 0.25, 0.0933], ["Si", "16g", 0.0161, 0.0671, 0.345], ["O", "8f", 0.5302, 0.4698, 0.25], ["O", "16g", 0.002, 0.2193, 0.8629], ["O", "16g", 0.0228, 0.116, 0.091]], "relaxed_in": "MS2", "starting_structure": "a measured one from the Crystallography Open Database"}, "values": {"bulk_modulus_in_GPa": 87, "shear_modulus_in_GPa": 27, "Young's_modulus_in_GPa": 73}, "notes_on_the_results": {"notes": ["Elastic constants in GPa (atoms relaxed under strains of about 1%, x along a and y in the plane of a and b): C₁₁ = 157, C₁₂ = 93.0, C₁₃ = 58.6, C₃₃ = 94.0, C₄₄ = 17.2, C₆₆ = 43.6.", "A polycrystal, by Hill's mean: bulk modulus 86.9 GPa, shear modulus 26.7 GPa, Young's modulus 72.6 GPa, Poisson's ratio 0.36."]}, "run_times": {"this_calculation": ["The learned potential PET-OMat, finite-difference Hessian to precondition DFT's relaxation, 5 runs (64 atoms): 17 to 29 s each on 4 vCPUs (AMD EPYC), summing to 1.9 min.", "VASP, MS2 relaxation in a fixed cell for the elastic constants, 5 runs (64 atoms, 32 k-points, spin-polarised): from 65 min (2 steps) to 7.2 h (13 steps) on 32 vCPUs, summing to 21 h.", "Together these used 673 vCPU-hours."]}}